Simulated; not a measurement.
{"property": "capture of carriers at a defect's level", "host": "monoclinic HfO₂", "formula": "HfO2", "space_group": "P2_1/c", "defect": "Si on a site of Hf next to a vacancy of O", "symbol": "Si_Hf–v_O", "level": "(+1/0)", "lies_on": "site 2 of O's 2 kinds (3 Hf at a mean 2.08 Å in the crystal)", "method": "Every value is calculated by DFT, and not measured, in our plane-wave PAW DFT code. Each is under its method's name: the screened hybrid HSE06; DD-r²SCAN, which is r²SCAN with a share of 1/ε∞ = 0.22 of unscreened exact exchange; the middle-range hybrid HISS; or plain r²SCAN, whose gap is too narrow. The cell has 144 sites, on r²SCAN's lattice, with one mean-value k-point and smooth cutoffs centred on 510 eV (HSE06 and HISS) and 540 eV (DD-r²SCAN and r²SCAN). Each charge's start came from a search of many sites, shapes and spins in r²SCAN and HSE06, on an earlier build. HSE06 relaxed those starts. To find two states that a downhill path joins, one charge's structure is then given the other charge and relaxed. Each method relaxed both states at those spins, and followed each along the line through the minima, with closed shells kept unpolarised. Lower electronic states were searched for at both minima's structures, and not at the other points. The points take a looser SCF tolerance than the default, which moved a test's energy by under 0.2 meV. Where the carrier leaves its orbital on the defect, the difference of the two curves is extended as a straight line. Levels have Kumagai and Oba's correction (Phys. Rev. B 89, 195205), and count from that method's own band edges. The ions beyond the cell are added, as a second vibration that a point charge displaces, to the relaxation energies, Huang–Rhys factors, light, barriers and cross-sections. Cross-sections follow Alkauskas, Yan and Van de Walle (Phys. Rev. B 90, 075202), on each method's anharmonic curves. All take HSE06's electron–phonon coupling with the bands within 26 meV of the edge, uncorrected for the cell's charge, and a point charge's Sommerfeld factor at HSE06's harmonic mean mass. That analysis is by our own code. There is no spin–orbit coupling, dispersion term, vibrational entropy or narrowing of the gap by vibrations.", "lab_check": {"result": "This kind missed most of the marks that were set before it was compared with measurements. Only its levels passed. The figures are HSE06's, mostly for Si, Ge and GaN, and no gate oxide or silicon nitride was checked.", "levels": "Passed in HSE06 and DD-r²SCAN, and missed in the other two. 55 of 57 were found, and missed by 0.13 eV on average (10% of the gap), and by up to 0.67. DD-r²SCAN's missed by 0.13, HISS's by 0.18 and r²SCAN's by 0.28. Differences within a host missed by 0.14 eV, which is 90% of their mean size, though those over 0.2 eV had the right sign in 93% of pairs. The only three in oxides (Ga₂O₃ and ZnO) were all about 0.4 eV too shallow (34 to 71% of their depth). HSE06's gaps of GaN and AlN are 8% too narrow, and the other hybrids' 5 to 16% too wide. Oxides' gaps may be further off.", "relaxation_energies": "Missed. 20 were too large by 0.17 eV on average (53% of the measured mean), as an offset and not a factor, and the other hybrids' were larger still. In GaN about 0.07 eV of that comes from how the measured ones are defined. Changes within a host were good to 28%, and those over 0.1 eV had the right sign in 96% of pairs. Ten phonon energies were 37% too low, largely as they leave out the ions beyond the cell.", "light": "Missed. All 16 energies were too low, by 0.45 eV on average (17%; DD-r²SCAN's missed by 12% and HISS's by 11%) and by up to 1.3 in ZnO, though changes over 0.2 eV within a host all had the right sign. Ten widths in GaN were within 11% on average, but their order was unreliable.", "cross_sections": "Missed badly. 30 of 44 got a value. The 16 that release under three times their relaxation energy were off by a median factor of 10, and by up to 10⁵. The other 14 were off by a median factor of about 6,000, and by up to 10¹⁰ or more, nearly all too low, as were all 7 at attractive centres.", "barriers": "Missed. The cross-sections' own had a value for only 11, which missed by 0.02 eV on average, or as much as their size. Of the 16 classical barriers on the curves, 8 were under 0.1 eV, and the rest were 0.12 to 2.3 eV. So a high barrier or a small cross-section here doesn't show that the real capture is slow."}, "known_error": "A random sample, of 69 levels of 25 defects, was repeated in HSE06 in a cell about twice as large, at one k-point. In gaps over 2 eV the levels moved by 0.3% of the gap on average, the relaxation energies by 1.5% of their mean and the barriers by 5% of theirs. In narrower gaps those were 1.3%, 7% and 27%, the last mostly in a few cases. Cross-sections typically moved under twofold, but at worst by over 10⁵ (in Ge). By the later, fuller set of those repeats, about one in nine distances between the minima, and one in seven Huang–Rhys factors, moved by 10% or more. Searching 26 crossings in all coordinates changed their barriers by about 20% of their mean, and lowered 5 by over 0.1 eV. In a small cell, VASP's HSE06 repeated 172 sums of the two relaxation energies to 0.3% of their mean in the wider gaps, and to 0.5% in the narrower. In one more it ended in another electronic state, and was 55% higher. A barrier that rests on an extended curve is rough. Searching 61 defects again, with three times the random moves, found a lower state at 7 of their 183 stable charges (4%).", "definitions": "Q is the mass-weighted distance along the straight line from the higher charge's minimum (x = 0) to the lower's (x = 1). A charge's relaxation energy is its energy at the other's structure above its own minimum. Its phonon energy is from the cell's curvature along Q about that minimum, and its Huang–Rhys factor counts the phonons in its relaxation. A barrier on the curves is the least classical energy at which the two states meet, with the carrier at its band's edge. Tunnelling or a crossing off the line can make a real activation energy far lower, and a repulsive centre's field adds to it. Marcus's is (released − λ)²/4λ, for the mean relaxation energy λ, where the two are within twofold. A capture is inverted if it releases more than the final charge's relaxation energy. Light's energies are vertical ones, between the level and that band's edge. They're given where they lie in the gap and both charges keep the carrier on the defect, and don't show that it glows. A width is at half height, for a Gaussian. It takes one vibration along the line for all those in the cell, and so is narrower than they would give wherever soft and stiff ones both take part. A cross-section is for direct capture by many phonons alone, into one final structure, and is the coefficient over √(3kT/m), with the density-of-states mass. It leaves out capture through excited or hydrogen-like states, other vibrations, Auger capture and light, so a real one can be far larger. The carrier is taken to be in its band, though many oxides trap holes by themselves. A host's atom between the sites, with an empty site beside it, has sometimes just swung aside by about 1 Å, with its bonds whole. A small v is a vacancy.", "notes_with_values_in_HSE06_unless_they_name_another_method": ["In this host HSE06 traps a hole with no defect, about 0.11 eV from its band's edge. So a defect binds one only by as much as its level is deeper than that.", "Some of these results are doubtful; see the notes after them."], "band_gap_eV": {"HSE06": 5.72, "DD-r²SCAN": 6.58, "HISS": 6.58, "r²SCAN": 4.59}, "level_above_valence_band_eV": {"HSE06": 4.54, "DD-r²SCAN": 5.12, "HISS": 5.28, "r²SCAN": 3.76}, "distance_between_the_minima_u½Å": {"HSE06": 3.78, "DD-r²SCAN": 3.65, "HISS": 3.75, "r²SCAN": 3.77}, "longest_move_of_an_atom_Å": {"HSE06": 0.32, "DD-r²SCAN": 0.25, "HISS": 0.21, "r²SCAN": 0.34}, "part_of_each_relaxation_energy_from_ions_beyond_the_cell_eV": 0.28, "states": [{"charge": 1, "net_spin_μB": 1, "structure_in_HSE06": "One Si lies on a 7-fold site of Hf, with 4 O at 1.66 to 1.71 Å. A 3-fold site of O is empty, 2.24 Å from the Si.", "relaxation_energy_eV": {"HSE06": 1.76, "DD-r²SCAN": 1.5, "HISS": 1.32, "r²SCAN": 1.72}, "phonon_energy_meV": {"HSE06": 31, "DD-r²SCAN": 28, "HISS": 25, "r²SCAN": 31}, "Huang_Rhys_factor": {"HSE06": 51.0, "DD-r²SCAN": 46.0, "HISS": 44.0, "r²SCAN": 49.0}}, {"charge": 0, "net_spin_μB": 0, "structure_in_HSE06": "One Si lies on a 7-fold site of Hf, with 4 O at 1.72 to 1.82 Å. A 3-fold site of O is empty, 1.98 Å from the Si.", "relaxation_energy_eV": {"HSE06": 1.14, "DD-r²SCAN": 1.13, "HISS": 1.16, "r²SCAN": 1.05}, "phonon_energy_meV": {"HSE06": 28, "DD-r²SCAN": 25, "HISS": 24, "r²SCAN": 29}, "Huang_Rhys_factor": {"HSE06": 34.0, "DD-r²SCAN": 37.0, "HISS": 40.0, "r²SCAN": 30.0}}], "electron_capture": {"reaction": "Si_Hf–v_O(+1) + e⁻ → Si_Hf–v_O(0)", "centre": "attractive", "energy_released_eV": {"HSE06": 1.18, "DD-r²SCAN": 1.46, "HISS": 1.3, "r²SCAN": 0.83}, "barrier_on_the_curves_eV": {"HSE06": 0.0, "DD-r²SCAN": 0.04, "HISS": 0.01, "r²SCAN": 0.02}, "Marcus's_barrier_eV": {"HSE06": 0.01, "DD-r²SCAN": 0.0, "HISS": 0.0, "r²SCAN": 0.06}, "emitted_light_eV": {"DD-r²SCAN": 0.34, "HISS": 0.14}, "absorbed_light_that_frees_the_carrier_eV": {"HSE06": 2.94, "DD-r²SCAN": 2.96, "HISS": 2.61, "r²SCAN": 2.55}, "doubts_on_the_cross_section": "A value over 2.7e-14 cm² passes what s-wave scattering allows at 300 K, so it only shows that the capture is very fast.", "direct_multiphonon_cross_section_at_300_K_cm²": {"HSE06": 8e-13, "DD-r²SCAN": 2.7e-13, "HISS": 6.3e-13, "r²SCAN": 4.4e-13}, "its_range_among_the_hybrids_in_decades": 0.5, "in_HSE06": {"coupling_eV_per_u½Å": 0.041, "coupling_taken_at": "Si_Hf–v_O(0)", "Sommerfeld_factor_at_300_K": 10.0, "coefficient_at_300_K_cm³_per_s": 7.5e-06, "cross_section_cm²": {"150 K": 1.7e-12, "450 K": 4.8e-13}, "its_activation_energy_near_300_K_eV": -0.03}}, "hole_capture": {"reaction": "Si_Hf–v_O(0) + h⁺ → Si_Hf–v_O(+1)", "centre": "neutral", "energy_released_eV": {"HSE06": 4.54, "DD-r²SCAN": 5.12, "HISS": 5.28, "r²SCAN": 3.76}, "barrier_on_the_curves_eV": {"HISS": "over 2.5"}, "Marcus's_barrier_eV": {"HSE06": 1.65, "DD-r²SCAN": "over 2.5", "HISS": "over 2.5", "r²SCAN": 1.01}, "emitted_light_eV": {"HSE06": 2.78, "DD-r²SCAN": 3.62, "HISS": 3.96, "r²SCAN": 2.04}, "its_width_at_0_K_eV": {"HSE06": 0.61, "DD-r²SCAN": 0.58, "HISS": 0.52, "r²SCAN": 0.6}, "absorbed_light_that_frees_the_carrier_eV": {"HSE06": 5.68, "DD-r²SCAN": 6.24, "HISS": 6.44}, "doubts_on_the_cross_section": "The coupling along the line is very weak, as it is where symmetry forbids it, so other vibrations, or a band just past the edge, may carry the capture.", "direct_multiphonon_cross_section_at_300_K_cm²": {"HSE06": "under 1e-24", "DD-r²SCAN": "under 1e-24", "HISS": "under 1e-24", "r²SCAN": 2.3e-23}, "in_HSE06": {"coupling_eV_per_u½Å": 0.0033, "coupling_taken_at": "Si_Hf–v_O(+1)", "Sommerfeld_factor_at_300_K": 1.0}}, "agreement_between_methods": {"the_level_lies": {"in the gap's upper half": "HSE06, DD-r²SCAN, HISS and r²SCAN"}, "the_lower_barrier_on_the_curves_is": {"the electron's": "HSE06, DD-r²SCAN, HISS and r²SCAN"}, "the_electron's_capture_is": {"inverted": "HSE06, DD-r²SCAN and HISS", "not inverted": "r²SCAN"}, "the_hole's_capture_is": {"inverted": "HSE06, DD-r²SCAN, HISS and r²SCAN"}, "range_of_λ_among_the_hybrids_as_percent_of_its_mean": 16}, "atoms_in_HSE06": {"orbital_that_takes_the_carrier": "By Löwdin's projections at x = 0.5 and one k-point, which can make like atoms differ, it has 33% on Hf1 (mostly d), 32% on Hf2 (mostly d) and 8% on Si1 (mostly p), and 3% on the half of the atoms that is furthest from the defect.", "bonds_and_near_distances_that_change_most_Å_from_+1_to_0": ["Hf1–Si1 3.500 → 3.128", "Hf2–Si1 3.327 → 3.029", "Hf3–O4 2.532 → 2.249", "O9–Hf1 2.292 → 2.515", "Hf5–O1 2.358 → 2.151", "Hf2–Hf1 3.782 → 3.604", "Hf6–O3 2.610 → 2.758", "O4–Si1 1.715 → 1.817", "Hf4–O4 2.577 → 2.474"], "shortest_distances_between_a_vacancy's_neighbours_Å": ["Hf–Si 3.33 → 3.03 (3.31 in the perfect crystal)", "Hf–Si 3.50 → 3.13 (3.41 in the perfect crystal)", "Hf–Hf 3.78 → 3.60 (3.91 in the perfect crystal)"], "columns": "atom | place at x = 0, in Å from the defect's middle | move to x = 1, in Å | moments at x = 0 and 1, in μB | Bader charges likewise", "nearest_atoms": ["Si1 | -0.27 -0.32 -1.04 | 0.03 0.03 0.27 | 0.04 0.00 | 3.28 2.65", "O1 | 0.97 -1.23 -0.43 | 0.13 -0.11 -0.12 | 0.02 0.00 | -1.56 -1.54", "O2 | 0.62 0.97 -1.64 | -0.06 0.03 0.06 | 0.01 0.00 | -1.55 -1.55", "O3 | -1.05 -1.43 -2.07 | -0.02 0.08 0.11 | 0.00 0.00 | -1.56 -1.52", "O4 | -1.39 0.51 -0.03 | -0.29 0.10 -0.08 | 0.04 0.00 | -1.59 -1.55", "Hf1 | -0.82 1.79 1.70 | 0.06 -0.10 -0.10 | 0.32 0.00 | 2.49 2.39", "Hf2 | 1.98 -0.74 1.38 | -0.07 0.02 -0.05 | 0.34 0.00 | 2.46 2.46", "O5 | -1.72 0.92 -2.70 | -0.06 0.07 -0.07 | 0.00 0.00 | -1.37 -1.35", "O6 | -0.10 1.09 3.56 | 0.02 -0.03 -0.06 | 0.03 0.00 | -1.38 -1.38", "O7 | -1.70 -2.06 0.46 | 0.06 0.07 0.01 | 0.00 0.00 | -1.36 -1.37", "O8 | 0.75 -2.17 2.10 | 0.01 -0.02 -0.02 | 0.01 0.00 | -1.37 -1.37", "Hf3 | -2.64 2.25 -1.37 | 0.01 -0.02 0.03 | 0.01 0.00 | 2.77 2.78", "Hf4 | -3.11 -0.84 1.33 | 0.00 0.03 -0.01 | 0.01 0.00 | 2.76 2.76", "Hf5 | 2.40 -2.90 -1.30 | 0.00 0.01 0.01 | 0.01 0.00 | 2.78 2.77", "Hf6 | 0.01 -3.35 -3.49 | 0.01 -0.02 -0.01 | 0.00 0.00 | 2.75 2.74", "O9 | -1.95 3.36 2.93 | -0.04 0.05 0.03 | 0.01 0.00 | -1.40 -1.40"]}, "curves_in_HSE06": {"columns": "x | Q in u½Å | the cell's energy in eV above its own minimum, of Si_Hf–v_O(+1) | of Si_Hf–v_O(0). Brackets mark a point that the curve leaves out, as one charge's electrons are changing their state there or before it, and a dash one that wasn't obtained.", "points": ["-1.19 | -4.49 | 2.607 | –", "-0.88 | -3.34 | 1.409 | (2.954)", "-0.59 | -2.23 | 0.611 | (2.068)", "-0.30 | -1.13 | 0.152 | 1.384", "0.00 | 0.00 | 0.000 | 0.858", "0.25 | 0.94 | 0.099 | 0.524", "0.50 | 1.89 | 0.383 | 0.262", "0.75 | 2.83 | 0.840 | 0.074", "1.00 | 3.78 | 1.476 | 0.000", "1.35 | 5.11 | 2.725 | 0.198", "1.60 | 6.05 | 3.892 | 0.629", "1.87 | 7.06 | 5.425 | 1.423", "2.14 | 8.07 | (7.096) | 2.621"]}, "host_crystal": {"primitive_cell_Å": ["5.1136 0.0000 -0.0068", "0.0000 5.1816 0.0000", "-0.8647 0.0000 5.2237"], "supercell_matrix": [[-1, 2, -1], [1, 2, 1], [2, -1, -1]], "nearest_image_Å": 12.4, "means_over_directions_in_r²SCAN": {"optical_permittivity": 4.55, "static_permittivity": 17.6, "mean_longitudinal_optical_phonon_meV": 83}, "masses_of_one_band_and_valley_in_HSE06": {"electron": {"density_of_states": 1.6, "harmonic_mean": 1.3}, "hole": {"density_of_states": 3.1, "harmonic_mean": 2.7}}}, "notes_on_the_results": {"notes_with_values_in_HSE06_unless_they_name_another_method": ["Si_Hf–v_O(+1) is never the lowest charge (a negative U), by at least 0.26 eV: +2 and 0 are equal at 4.02 eV from the valence band's edge.", "This Si_Hf–v_O(0) lies 0.78 eV above the lowest that was found at that charge, and so is metastable. The level between the two charges' lowest states is at 3.76 eV from the valence band's edge."]}, "run_times": ["HSE06 relaxation and search for lower electronic states in our DFT code, 4 runs (143 atoms): 34 to 37 s each on one H100.", "HSE06 in our DFT code: both charges' relaxations, the points of both curves, and the searches for lower electronic states (143 atoms): 240 s on one H100.", "HSE06 relaxation of the perfect supercell, and band edges in the primitive cell, in our DFT code (144 atoms): 19 s on one H200.", "HSE06 electron–phonon couplings with the band edges in our DFT code (143 atoms): 158 s on one H100.", "DD-r²SCAN in our DFT code: both charges' relaxations, the points of both curves, and the searches for lower electronic states (143 atoms): 300 s on one H100.", "DD-r²SCAN relaxation of the perfect supercell, and band edges in the primitive cell, in our DFT code (144 atoms): 17 s on one H200.", "HISS in our DFT code: both charges' relaxations, the points of both curves, and the searches for lower electronic states (143 atoms): 395 s on one H100.", "HISS relaxation of the perfect supercell, and band edges in the primitive cell, in our DFT code (144 atoms): 49 s on one H200.", "r²SCAN in our DFT code: both charges' relaxations, the points of both curves, and the searches for lower electronic states (143 atoms): 1,733 s on 32 vCPUs (AMD EPYC 9755).", "r²SCAN relaxation of the perfect supercell, and band edges in the primitive cell, in our DFT code (144 atoms): 20 s on 32 vCPUs (AMD EPYC)."]}